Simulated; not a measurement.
{"what": "The passage of one Zr atom through graphene with a six-atom hole (one ring).", "series": ["Metals through graphene with a six-atom hole (one ring) (the metal changes)", "Zr through openings in graphene (the opening changes)", "Zr through sheets with a six-atom hole (one ring) (the sheet changes)"], "method": "Plane-wave PAW DFT in our DFT code, with a smooth cutoff about 390 eV, Gaussian smearing of 0.05 eV, a dipole correction and a search for lower electronic states at each minimum and top. Structures, and every value that names no other method, are from r²SCAN+rVV10 on a shifted 2×2 k-mesh, at its own lattice constant. The values of HSE06+rVV10, rev-vdW-DF2, RPBE are single points at those structures, and not their own minima or saddles. HSE06's rVV10 has our DFT code's own fitted damping. RPBE has no dispersion. VASP 6.6.1 repeated r²SCAN+rVV10's single points with its own PAW datasets, at 600 eV. Each value under energies includes the change that r²SCAN+rVV10 gave on a shifted 4×4 k-mesh. The periodic cell is neutral, with one guest, and the sheet free-standing, with no substrate, metal film or field. Energies are static, with no zero-point or thermal terms, and with collinear spin and no spin–orbit coupling.", "search": "The learned potential PET-MAD-S 1.6 proposed the structures: it dropped the atom on up to ten spots of each face (or of one, where they're alike) and put it at 16 random places in the sheet, all within 3.4 Å of the defect's middle. The minima and tops given here were then relaxed in r²SCAN+rVV10, with every atom free and the cell fixed, the tops by a climbing elastic band. The atom was also dropped into the widest channel in r²SCAN+rVV10 itself. The path is the lowest over all those hops, which may be joined through copies by symmetry. Hops that looked far lower than the highest weren't climbed. No path was tried on which the atom stays behind in place of one of the sheet's, so a lower route may exist. The landings and the path were chosen on the coarser k-mesh. In choosing the deepest minimum, one more within 0.15 eV of the lowest was also compared on the finer one.", "lab_check": "The barriers are unchecked, as we found no measured one for a metal's passage through a known opening. Against related measurements, mostly on supported sheets or bulk crystals, r²SCAN+rVV10 missed two of our marks. Taking a top under the free atom's energy plus 0.3 eV as passable, it gave 4 of 5 reported outcomes (3 of them inferred with DFT's help), but not the only one that was blocked, Au at bilayer silica. For K on graphene it gave a binding 46% (0.46 eV) stronger, and a height just over 7% lower, than those on graphite, against marks of 25% and 7%. It met our marks on 6 bond lengths in graphene's holes (1.2% off on average; 4 are EXAFS fits of N-doped carbon powders) and on adatoms' sites and magnetism (5 of 6 right, but not Co's site).", "known_errors": "The search can miss a lower path or minimum. A second one, with other random starts and twice the effort, moved 5 of 58 random cases' barriers by over 0.1 eV: one down by 0.4 eV (53%), and four up by 8 to 14%. Another learned potential led DFT to a barrier over 0.1 eV lower in 2 of 27 (by 4 to 5%), and to such a deeper minimum in 1 of 28 (by 7% of its binding). Cells about twice as large moved 10 barriers by 0.05 eV on average (1.5% of their mean, but 45% of the smallest), and their binding energies by up to 7%, though the cases that depend most on the k-mesh weren't among them. In 4 cases VASP, on the same structures, differed by up to 0.02 eV in the barrier (at most 8%) and up to 0.13 eV in the binding energy (29% of that one).", "definitions": "A minimum counts if the guest has pulled none of the sheet's atoms from its place and lies within 4.2 Å of the defect's axis, or else only where no other was found. A landing is the lowest such one that an atom dropped from that side relaxed into, which can lie within the sheet, or at which the proposed paths stopped at over 0.5 Å from the middle on that side, if the way from there has the same top. A barrier is the path's top over that landing, so it leaves out the energy to get away again afterwards. The binding energy is the free atom's and the empty sheet's, less that of the deepest minimum that counts, which needn't lie on the path. A height is over the sheet's middle plane, as that lies about the atom. The solid metal is hcp Zr.", "empty_sheet": {"cell": "C66", "unstrained_lattice_constant_A": 2.455, "faces_are_alike": true, "widest_straight_channel_radius_to_the_nuclei_A": 2.92, "buckling_A": 0.0, "cell_moment_muB": {"r²SCAN+rVV10": 0.0, "HSE06+rVV10": 0.0, "rev-vdW-DF2": 0.0, "RPBE": 0.0, "r²SCAN+rVV10 in VASP": 0.0}, "work_function_of_the_upper_face_eV": 4.36, "about": "This is the lowest form that was found from starts near the plain cut. One whose atoms have hopped to other sites could be lower.", "largest_move_as_the_opening_relaxed_A": 0.09}, "free_atom_moment_muB": {"r²SCAN+rVV10": 4.0, "HSE06+rVV10": 4.0, "rev-vdW-DF2": 2.0, "RPBE": 2.0, "r²SCAN+rVV10 in VASP": 4.0}, "outcome": "From above the atom relaxes as far as it does from below, so no barrier was found on the way in. What holds it back is the depth of its minimum. In r²SCAN+rVV10 the opening holds the atom 8.1 eV more tightly than the perfect sheet does, so getting away costs more than passing.", "energies": {"barrier_from_above_eV": {"r²SCAN+rVV10": 0.0}, "binding_energy_eV": {"r²SCAN+rVV10": 9.99, "HSE06+rVV10": 10.45, "rev-vdW-DF2": 11.14, "RPBE": 10.35, "r²SCAN+rVV10 in VASP": 10.01}, "deepest_minimum_over_the_solid_metal_eV": {"r²SCAN+rVV10": -4.04}, "deepest_minimum_over_an_adatom_on_the_perfect_sheet_eV": {"r²SCAN+rVV10": -8.13, "HSE06+rVV10": -8.45, "rev-vdW-DF2": -8.99, "RPBE": -8.96}}, "agreement": {"binding_energy": "The 4 functionals span 1.15 eV (12% of r²SCAN+rVV10's value), and agree on the sign."}, "landing_from_above": {"height_A": -0.0, "nearest_neighbours_A": {"C": [2.27, 2.28]}, "guest_hirshfeld_moment_muB": 0.0, "guest_bader_charge_e": 2.1, "largest_move_of_a_sheet_atom_A": 0.21, "cell_moment_muB": {"r²SCAN+rVV10": 0.0, "HSE06+rVV10": 0.0, "rev-vdW-DF2": 0.0, "RPBE": 0.0, "r²SCAN+rVV10 in VASP": 0.0}, "work_function_of_the_upper_face_eV": 4.45}, "structures": {"about": "Cartesian positions in Å, from r²SCAN+rVV10, of the guest and of 24 of the sheet's atoms about its way.", "cell": [[14.728, 0.0, 0.0], [-7.364, 12.755, 0.0], [0.0, 0.0, 14.0]], "empty": ["C -1.22 3.55 0.00", "C 0.00 2.92 0.00", "C -1.23 4.97 0.00", "C 2.46 -2.83 0.00", "C 2.53 -1.46 0.00", "C 2.53 1.46 0.00", "C 3.68 0.71 0.00", "C 1.22 3.55 0.00", "C 2.46 2.83 0.00", "C 1.23 4.97 0.00", "C 3.68 -0.71 0.00", "C 3.69 3.55 0.00", "C -4.92 -1.42 0.00", "C -4.92 1.42 0.00", "C -3.68 0.71 0.00", "C -2.46 -2.83 0.00", "C -1.22 -3.55 0.00", "C -3.68 -0.71 0.00", "C -2.53 -1.46 0.00", "C -2.53 1.46 0.00", "C -3.69 3.55 0.00", "C -2.46 2.83 0.00", "C 0.00 -2.92 0.00", "C 1.22 -3.55 0.00"], "landing_from_above": ["Zr -0.30 0.51 0.00", "C -1.23 3.55 0.00", "C -0.05 2.78 0.00", "C -1.23 4.97 0.00", "C 2.46 -2.84 0.00", "C 2.51 -1.47 0.00", "C 2.35 1.37 0.00", "C 3.61 0.72 0.00", "C 1.17 3.51 -0.01", "C 2.41 2.78 0.00", "C 1.21 4.94 -0.01", "C 3.66 -0.71 0.01", "C 3.65 3.52 0.00", "C -4.87 -1.40 0.00", "C -4.88 1.42 0.00", "C -3.63 0.74 0.00", "C -2.43 -2.76 0.00", "C -1.22 -3.52 0.00", "C -3.62 -0.70 0.00", "C -2.36 -1.34 0.00", "C -2.38 1.43 0.00", "C -3.69 3.55 0.00", "C -2.46 2.84 0.00", "C 0.01 -2.91 0.00", "C 1.23 -3.55 0.00"]}, "run_times": ["relaxation with r²SCAN+rVV10 in our DFT code (2 atoms): 4 s on 8 vCPUs (AMD EPYC).", "starting structures, relaxed by the learned potential PET-MAD-S 1.6 (66 atoms): 50 s on 4 vCPUs (AMD EPYC).", "r²SCAN+rVV10 relaxations in our DFT code, with searches for lower electronic states, 22 runs (66 to 67 atoms): 122 to 682 s each on 16 vCPUs (AMD EPYC, AMD EPYC 9755).", "a search for resting places and paths, by the learned potential PET-MAD-S 1.6 (67 atoms): 191 s on 8 vCPUs (AMD EPYC).", "single points in our DFT code, with searches for lower electronic states, by r²SCAN+rVV10, rev-vdW-DF2, RPBE, 4 runs (1 to 67 atoms): 99 to 395 s each on 16 vCPUs (AMD EPYC, AMD EPYC 9755).", "HSE06+rVV10 single point in our DFT code, started from r²SCAN+rVV10's, with searches for lower electronic states (67 atoms): 28 s on one H100.", "HSE06+rVV10 single point in our DFT code, started from r²SCAN+rVV10's, with searches for lower electronic states, 2 runs (1 to 66 atoms): 13 to 26 s each on one H200.", "r²SCAN+rVV10 single points of the free atom in our DFT code, from 2 starts of its spin, with searches for lower electronic states (1 atoms): 224 s on 8 vCPUs (Intel Xeon).", "rev-vdW-DF2 single points of the free atom in our DFT code, from 2 starts of its spin, with searches for lower electronic states (1 atoms): 248 s on 8 vCPUs (Intel Xeon).", "RPBE single points of the free atom in our DFT code, from 2 starts of its spin, with searches for lower electronic states (1 atoms): 140 s on 8 vCPUs (Intel Xeon).", "HSE06+rVV10 single points of the free atom in our DFT code, from 2 starts of its spin, with searches for lower electronic states (1 atoms): 227 s on 8 vCPUs (AMD EPYC).", "r²SCAN+rVV10 relaxation of the solid metal in our DFT code (2 atoms): 18 s on 8 vCPUs (Intel Xeon)."]}